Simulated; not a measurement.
{"property": "capture of carriers at a defect's level", "host": "wurtzite AlN", "formula": "AlN", "space_group": "P6_3mc", "defect": "C on a site of N next to Zn on a site of Al", "symbol": "C_N–Zn_Al", "level": "(+1/0)", "series": ["Capture at the levels of C_N–Zn_Al in wurtzite AlN", "Capture at the (+1/0) level of C_N in wurtzite AlN, alone and with a neighbouring defect", "Capture at the (+1/0) level of Zn_Al in wurtzite AlN, alone and with a neighbouring defect"], "method": "Every value is calculated by DFT, and not measured, in our plane-wave PAW DFT code. Each is under its method's name: the screened hybrid HSE06; DD-r²SCAN, which is r²SCAN with a share of 1/ε∞ = 0.236 of unscreened exact exchange; the middle-range hybrid HISS; or plain r²SCAN, whose gap is too narrow. The cell has 160 sites, on r²SCAN's lattice, with one mean-value k-point and smooth cutoffs centred on 480 eV (HSE06 and HISS) and 510 eV (DD-r²SCAN and r²SCAN). Each charge's start came from a search of many sites, shapes and spins in r²SCAN and HSE06, on an earlier build. HSE06 relaxed those starts. To find two states that a downhill path joins, one charge's structure is then given the other charge and relaxed. Each method relaxed both states at those spins, and followed each along the line through the minima, with closed shells kept unpolarised. Lower electronic states were searched for at both minima's structures, and not at the other points. The points take a looser SCF tolerance than the default, which moved a test's energy by under 0.2 meV. Where the carrier leaves its orbital on the defect, the difference of the two curves is extended as a straight line. Levels have Kumagai and Oba's correction (Phys. Rev. B 89, 195205), and count from that method's own band edges. The ions beyond the cell are added, as a second vibration that a point charge displaces, to the relaxation energies, Huang–Rhys factors, light, barriers and cross-sections. Cross-sections follow Alkauskas, Yan and Van de Walle (Phys. Rev. B 90, 075202), on each method's anharmonic curves. All take HSE06's electron–phonon coupling with the bands within 26 meV of the edge, uncorrected for the cell's charge, and a point charge's Sommerfeld factor at HSE06's harmonic mean mass. That analysis is by our own code. There is no spin–orbit coupling, dispersion term, vibrational entropy or narrowing of the gap by vibrations.", "lab_check": {"result": "This kind missed most of the marks that were set before it was compared with measurements. Only its levels passed. The figures are HSE06's, mostly for Si, Ge and GaN, and no gate oxide or silicon nitride was checked.", "levels": "Passed in HSE06 and DD-r²SCAN, and missed in the other two. 55 of 57 were found, and missed by 0.13 eV on average (10% of the gap), and by up to 0.67. DD-r²SCAN's missed by 0.13, HISS's by 0.18 and r²SCAN's by 0.28. Differences within a host missed by 0.14 eV, which is 90% of their mean size, though those over 0.2 eV had the right sign in 93% of pairs. The only three in oxides (Ga₂O₃ and ZnO) were all about 0.4 eV too shallow (34 to 71% of their depth). HSE06's gaps of GaN and AlN are 8% too narrow, and the other hybrids' 5 to 16% too wide. Oxides' gaps may be further off.", "relaxation_energies": "Missed. 20 were too large by 0.17 eV on average (53% of the measured mean), as an offset and not a factor, and the other hybrids' were larger still. In GaN about 0.07 eV of that comes from how the measured ones are defined. Changes within a host were good to 28%, and those over 0.1 eV had the right sign in 96% of pairs. Ten phonon energies were 37% too low, largely as they leave out the ions beyond the cell.", "light": "Missed. All 16 energies were too low, by 0.45 eV on average (17%; DD-r²SCAN's missed by 12% and HISS's by 11%) and by up to 1.3 in ZnO, though changes over 0.2 eV within a host all had the right sign. Ten widths in GaN were within 11% on average, but their order was unreliable.", "cross_sections": "Missed badly. 30 of 44 got a value. The 16 that release under three times their relaxation energy were off by a median factor of 10, and by up to 10⁵. The other 14 were off by a median factor of about 6,000, and by up to 10¹⁰ or more, nearly all too low, as were all 7 at attractive centres.", "barriers": "Missed. The cross-sections' own had a value for only 11, which missed by 0.02 eV on average, or as much as their size. Of the 16 classical barriers on the curves, 8 were under 0.1 eV, and the rest were 0.12 to 2.3 eV. So a high barrier or a small cross-section here doesn't show that the real capture is slow."}, "known_error": "A random sample, of 69 levels of 25 defects, was repeated in HSE06 in a cell about twice as large, at one k-point. In gaps over 2 eV the levels moved by 0.3% of the gap on average, the relaxation energies by 1.5% of their mean and the barriers by 5% of theirs. In narrower gaps those were 1.3%, 7% and 27%, the last mostly in a few cases. Cross-sections typically moved under twofold, but at worst by over 10⁵ (in Ge). By the later, fuller set of those repeats, about one in nine distances between the minima, and one in seven Huang–Rhys factors, moved by 10% or more. Searching 26 crossings in all coordinates changed their barriers by about 20% of their mean, and lowered 5 by over 0.1 eV. In a small cell, VASP's HSE06 repeated 172 sums of the two relaxation energies to 0.3% of their mean in the wider gaps, and to 0.5% in the narrower. In one more it ended in another electronic state, and was 55% higher. A barrier that rests on an extended curve is rough. Searching 61 defects again, with three times the random moves, found a lower state at 7 of their 183 stable charges (4%).", "definitions": "Q is the mass-weighted distance along the straight line from the higher charge's minimum (x = 0) to the lower's (x = 1). A charge's relaxation energy is its energy at the other's structure above its own minimum. Its phonon energy is from the cell's curvature along Q about that minimum, and its Huang–Rhys factor counts the phonons in its relaxation. A barrier on the curves is the least classical energy at which the two states meet, with the carrier at its band's edge. Tunnelling or a crossing off the line can make a real activation energy far lower, and a repulsive centre's field adds to it. Marcus's is (released − λ)²/4λ, for the mean relaxation energy λ, where the two are within twofold. A capture is inverted if it releases more than the final charge's relaxation energy. Light's energies are vertical ones, between the level and that band's edge. They're given where they lie in the gap and both charges keep the carrier on the defect, and don't show that it glows. A width is at half height, for a Gaussian. It takes one vibration along the line for all those in the cell, and so is narrower than they would give wherever soft and stiff ones both take part. A cross-section is for direct capture by many phonons alone, into one final structure, and is the coefficient over √(3kT/m), with the density-of-states mass. It leaves out capture through excited or hydrogen-like states, other vibrations, Auger capture and light, so a real one can be far larger. The carrier is taken to be in its band, though many oxides trap holes by themselves. A host's atom between the sites, with an empty site beside it, has sometimes just swung aside by about 1 Å, with its bonds whole. A small v is a vacancy.", "notes_with_values_in_HSE06_unless_they_name_another_method": ["Some of these results are doubtful; see the notes after them."], "band_gap_eV": {"HSE06": 5.59, "DD-r²SCAN": 6.65, "HISS": 6.62, "r²SCAN": 4.91}, "level_above_valence_band_eV": {"HSE06": 0.54, "DD-r²SCAN": 1.01, "HISS": 0.88, "r²SCAN": 0.24}, "distance_between_the_minima_u½Å": {"HSE06": 1.25, "DD-r²SCAN": 1.43, "HISS": 1.54, "r²SCAN": 0.92}, "longest_move_of_an_atom_Å": {"HSE06": 0.14, "DD-r²SCAN": 0.16, "HISS": 0.18, "r²SCAN": 0.11}, "part_of_each_relaxation_energy_from_ions_beyond_the_cell_eV": 0.2, "states": [{"charge": 1, "net_spin_μB": 3, "structure_in_HSE06": "One Zn lies on a 4-fold site of Al, with 3 N at 1.96 to 1.97 Å and 1 C at 2.07 Å. One C lies on a 4-fold site of N, with 1 Zn at 2.07 Å and 3 Al at 2.11 to 2.17 Å. Those two atoms are 2.07 Å apart.", "relaxation_energy_eV": {"HSE06": 0.55, "DD-r²SCAN": 0.66, "HISS": 0.76, "r²SCAN": 0.42}, "phonon_energy_meV": {"HSE06": 44, "DD-r²SCAN": 43, "HISS": 44, "r²SCAN": 47}, "Huang_Rhys_factor": {"HSE06": 9.7, "DD-r²SCAN": 12.0, "HISS": 15.0, "r²SCAN": 6.4}}, {"charge": 0, "net_spin_μB": 2, "structure_in_HSE06": "One Zn lies on a 4-fold site of Al, with 3 N at 1.97 to 1.98 Å and 1 C at 2.12 Å. One C lies on a 4-fold site of N, with 3 Al at 1.96 to 2.10 Å and 1 Zn at 2.12 Å. Those two atoms are 2.12 Å apart.", "relaxation_energy_eV": {"HSE06": 0.74, "DD-r²SCAN": 0.88, "HISS": 0.99, "r²SCAN": 0.52}, "phonon_energy_meV": {"HSE06": 55, "DD-r²SCAN": 54, "HISS": 55, "r²SCAN": 57}, "Huang_Rhys_factor": {"HSE06": 12.0, "DD-r²SCAN": 14.0, "HISS": 16.0, "r²SCAN": 7.4}}], "electron_capture": {"reaction": "C_N–Zn_Al(+1) + e⁻ → C_N–Zn_Al(0)", "centre": "attractive", "energy_released_eV": {"HSE06": 5.05, "DD-r²SCAN": 5.63, "HISS": 5.74, "r²SCAN": 4.67}, "barrier_rests_on_an_extended_curve_in": "HSE06, DD-r²SCAN, HISS and r²SCAN", "barrier_on_the_curves_eV": {"HSE06": "over 2.5", "DD-r²SCAN": "over 2.5", "HISS": "over 2.5", "r²SCAN": "over 2.5"}, "Marcus's_barrier_eV": {"HSE06": "over 2.5", "DD-r²SCAN": "over 2.5", "HISS": "over 2.5", "r²SCAN": "over 2.5"}, "emitted_light_eV": {"HSE06": 4.31, "DD-r²SCAN": 4.76, "HISS": 4.75, "r²SCAN": 4.14}, "its_width_at_0_K_eV": {"HSE06": 0.55, "DD-r²SCAN": 0.59, "HISS": 0.61, "r²SCAN": 0.49}, "absorbed_light_that_frees_the_carrier_eV": {"DD-r²SCAN": 6.29, "HISS": 6.51}, "doubts_on_the_cross_section": "In HSE06 the capture releases over three times its relaxation energy, where one vibration gives far too little, and other routes usually take over. The coupling along the line is very weak, as it is where symmetry forbids it, so other vibrations, or a band just past the edge, may carry the capture. An attractive centre often captures much faster through its hydrogen-like states.", "direct_multiphonon_cross_section_at_300_K_cm²": {"HSE06": "under 1e-24", "DD-r²SCAN": "under 1e-24", "HISS": "under 1e-24", "r²SCAN": "under 1e-24"}, "in_HSE06": {"coupling_eV_per_u½Å": 0.0032, "coupling_taken_at": "C_N–Zn_Al(0)", "Sommerfeld_factor_at_300_K": 11.0}}, "hole_capture": {"reaction": "C_N–Zn_Al(0) + h⁺ → C_N–Zn_Al(+1)", "centre": "neutral", "energy_released_eV": {"HSE06": 0.54, "DD-r²SCAN": 1.01, "HISS": 0.88, "r²SCAN": 0.24}, "barrier_rests_on_an_extended_curve_in": "HISS", "barrier_on_the_curves_eV": {"HSE06": 0.0, "DD-r²SCAN": 0.08, "HISS": 0.01, "r²SCAN": 0.02}, "Marcus's_barrier_eV": {"HSE06": 0.0, "DD-r²SCAN": 0.02, "HISS": 0.0, "r²SCAN": 0.03}, "emitted_light_eV": {"DD-r²SCAN": 0.36, "HISS": 0.11}, "absorbed_light_that_frees_the_carrier_eV": {"HSE06": 1.28, "DD-r²SCAN": 1.89, "HISS": 1.86, "r²SCAN": 0.76}, "direct_multiphonon_cross_section_at_300_K_cm²": {"HSE06": 4.6e-16, "DD-r²SCAN": 1.5e-16, "HISS": 5.4e-16, "r²SCAN": 1.5e-16}, "its_range_among_the_hybrids_in_decades": 0.6, "in_HSE06": {"coupling_eV_per_u½Å": 0.0089, "coupling_taken_at": "C_N–Zn_Al(+1)", "Sommerfeld_factor_at_300_K": 1.0, "coefficient_at_300_K_cm³_per_s": 4.3e-09, "cross_section_cm²": {"150 K": 6.7e-16, "450 K": 3.6e-16}, "its_activation_energy_near_300_K_eV": -0.02}}, "agreement_between_methods": {"the_level_lies": {"in the gap's lower half": "HSE06, DD-r²SCAN, HISS and r²SCAN"}, "the_lower_barrier_on_the_curves_is": {"the hole's": "HSE06, DD-r²SCAN, HISS and r²SCAN"}, "the_electron's_capture_is": {"inverted": "HSE06, DD-r²SCAN, HISS and r²SCAN"}, "the_hole's_capture_is": {"not inverted": "HSE06 and r²SCAN", "inverted": "DD-r²SCAN and HISS"}, "range_of_λ_among_the_hybrids_as_percent_of_its_mean": 31}, "atoms_in_HSE06": {"orbital_that_takes_the_carrier": "By Löwdin's projections at x = 0.5 and one k-point, which can make like atoms differ, it has 48% on C1 (mostly p), 6% on N1 (mostly p) and 5% on N2 (mostly p), and 4% on the half of the atoms that is furthest from the defect.", "bonds_and_near_distances_that_change_most_Å_from_+1_to_0": ["Al2–C1 2.109 → 1.957", "Al1–C1 2.106 → 1.975", "Al3–C1 2.167 → 2.100", "Zn1–C1 2.069 → 2.119", "Al1–N4 1.855 → 1.894", "Al2–N5 1.844 → 1.883"], "columns": "atom | place at x = 0, in Å from the defect's middle | move to x = 1, in Å | moments at x = 0 and 1, in μB | Bader charges likewise", "nearest_atoms": ["Zn1 | 0.84 -0.49 0.34 | -0.04 0.02 -0.01 | 0.17 0.15 | 1.08 1.07", "C1 | -0.84 0.49 -0.34 | -0.09 0.07 0.07 | 1.50 1.01 | -1.28 -1.76", "N1 | 0.68 -2.31 -0.37 | 0.00 -0.01 0.01 | 0.09 0.03 | -2.23 -2.29", "N2 | 2.33 0.56 -0.37 | 0.00 0.00 0.01 | 0.10 0.05 | -2.23 -2.28", "N3 | 0.68 -0.39 2.31 | 0.00 0.00 0.00 | 0.09 0.07 | -2.24 -2.27", "Al1 | -2.58 -0.50 0.33 | 0.07 0.00 -0.06 | 0.12 0.08 | 2.45 2.46", "Al2 | -0.86 2.49 0.33 | 0.04 -0.06 -0.03 | 0.12 0.07 | 2.45 2.46", "Al3 | -0.86 0.49 -2.51 | -0.02 0.00 0.13 | 0.11 0.12 | 2.46 2.45", "N4 | -2.43 -0.40 2.18 | 0.00 -0.01 -0.01 | 0.05 0.05 | -2.45 -2.46", "N5 | -2.43 3.20 -0.33 | 0.01 0.01 0.01 | 0.04 0.03 | -2.46 -2.47"]}, "curves_in_HSE06": {"columns": "x | Q in u½Å | the cell's energy in eV above its own minimum, of C_N–Zn_Al(+1) | of C_N–Zn_Al(0). Brackets mark a point that the curve leaves out, as one charge's electrons are changing their state there or before it, and a dash one that wasn't obtained.", "points": ["-2.78 | -3.48 | 2.584 | –", "-2.00 | -2.51 | 1.388 | –", "-1.29 | -1.62 | 0.593 | –", "-0.62 | -0.78 | 0.140 | (1.260)", "0.00 | 0.00 | 0.000 | 0.537", "0.25 | 0.31 | 0.022 | 0.307", "0.50 | 0.63 | 0.089 | 0.139", "0.75 | 0.94 | 0.199 | 0.035", "1.00 | 1.25 | 0.349 | 0.000", "1.50 | 1.88 | 0.760 | 0.147", "2.01 | 2.52 | (1.329) | 0.607", "2.52 | 3.16 | – | 1.404", "3.06 | 3.83 | – | 2.600"]}, "host_crystal": {"primitive_cell_Å": ["3.1071 0.0000 0.0000", "-1.5536 2.6908 0.0000", "0.0000 0.0000 4.9789"], "supercell_matrix": [[-4, 0, 0], [1, -2, 2], [2, 5, 0]], "nearest_image_Å": 12.4, "means_over_directions_in_r²SCAN": {"optical_permittivity": 4.24, "static_permittivity": 8.23, "mean_longitudinal_optical_phonon_meV": 113}, "masses_of_one_band_and_valley_in_HSE06": {"electron": {"density_of_states": 0.3, "harmonic_mean": 0.3}, "hole": {"density_of_states": 1.6, "harmonic_mean": 0.64}}}, "notes_on_the_results": {"notes_with_values_in_HSE06_unless_they_name_another_method": ["C_N–Zn_Al(+1) is never the lowest charge (a negative U), by at least 0.56 eV: +3 and 0 are equal at 1.08 eV from the valence band's edge.", "This C_N–Zn_Al(0) lies 0.03 eV above the lowest that was found at that charge, which has a net spin of 0 μB against this one's 2. The level between the two charges' lowest states is at 0.51 eV from the valence band's edge.", "One carrier changes the net spin by only 1 μB, so no single capture joins the two charges' lowest states."]}, "run_times": ["HSE06 relaxation and search for lower electronic states in our DFT code, 3 runs (160 atoms): 19 to 36 s each on one H100.", "HSE06 in our DFT code: both charges' relaxations, the points of both curves, and the searches for lower electronic states (160 atoms): 163 s on one H100.", "HSE06 relaxation of the perfect supercell, and band edges in the primitive cell, in our DFT code (160 atoms): 16 s on one H200.", "HSE06 electron–phonon couplings with the band edges in our DFT code (160 atoms): 116 s on one H100.", "DD-r²SCAN in our DFT code: both charges' relaxations, the points of both curves, and the searches for lower electronic states (160 atoms): 214 s on one H100.", "DD-r²SCAN relaxation of the perfect supercell, and band edges in the primitive cell, in our DFT code (160 atoms): 17 s on one H200.", "HISS in our DFT code: both charges' relaxations, the points of both curves, and the searches for lower electronic states (160 atoms): 216 s on one H100.", "HISS relaxation of the perfect supercell, and band edges in the primitive cell, in our DFT code (160 atoms): 34 s on one H200.", "r²SCAN in our DFT code: both charges' relaxations, the points of both curves, and the searches for lower electronic states (160 atoms): 749 s on 32 vCPUs (AMD EPYC 9755).", "r²SCAN relaxation of the perfect supercell, and band edges in the primitive cell, in our DFT code (160 atoms): 12 s on one H200."]}